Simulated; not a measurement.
{"subject": "2H-MoSe₂ with As on 1% of the Se sites (3.2×10²⁰ cm⁻³)", "series": ["Dopants on 1% of the Se sites of 2H-MoSe₂ (3.2×10²⁰ cm⁻³)", "As on Se in 2H-MoSe₂"], "host": {"name": "2H-MoSe₂", "space_group": "P6_3/mmc", "conventional_vectors_ang": {"a": [3.305, 0.0, 0.0], "b": [-1.653, 2.863, 0.0], "c": [0.0, 0.0, 13.093]}, "about": "Its lattice was relaxed beforehand in our DFT code, with r²SCAN+rVV10. It's the bulk layered crystal, and not a monolayer. Where the cell has several layers, only one holds a dopant.", "conduction_edge_at": "0.54 of the way from Γ to K", "valence_edge_at": "Γ"}, "cell": {"about": "One neutral dopant in a periodic cell with the undoped lattice, so the dopants form an ordered array, all of them substitutional, with no pairs, clusters or compensating defects. It doesn't show whether so much can be dissolved, or how much of it would be active in a real sample. In particular, one neutral dopant can't form a negative DX centre by taking another's electron.", "formula": "Mo50Se99As", "nearest_dopants_apart_ang": 13.1, "vectors_ang": [[0.0, 0.0, -13.093], [8.263, -14.313, 0.0], [-16.527, 0.0, 0.0]]}, "structure": {"method": "r²SCAN+rVV10 in VASP 6.6.1 (our patched build), on a k-mesh of 3×3×3, through Γ, with our own optimiser. PBEsol first relaxed 6 starts with no symmetry in a cell of 72 atoms: the dopant on its site, with its neighbours moved out or in, with a bond broken in either of two ways, and shaken. r²SCAN+rVV10 then relaxed the lowest few there, each with the symmetry that it nearly had, and the best once more with no symmetry and a bond stretched. The lowest, and up to three others that might be lower at this concentration, were then relaxed in this cell. A form with less symmetry is taken only if it's lower by about 0.03 eV. In r²SCAN+rVV10, a dopant whose valence differs from the replaced atom's began with a moment, and unless one is given lost it, or was lower without it. A hybrid's own relaxation, which wasn't run, might trap a carrier that this leaves free.", "site": "Se site, beside 3 Mo", "point_group": "3m", "keeps_the_site's_symmetry": true, "dopant's_move_ang": 0.03, "bonds_ang": ["Mo 2.542", "Mo 2.542", "Mo 2.542"], "the_replaced_atom's_bonds_ang": ["Mo 2.530", "Mo 2.530", "Mo 2.530"], "atoms_near_the_dopant_ang": ["As 0.000 0.000 0.000", "Mo 1.646 -0.950 1.688", "Mo -1.646 -0.950 1.688", "Mo 0.000 1.900 1.688", "Se -3.295 0.001 0.027", "Se 3.295 0.001 0.027", "Se 1.646 -2.854 0.027", "Se -1.646 -2.854 0.027", "Se -1.649 2.853 0.027", "Se 1.649 2.853 0.027", "Se 0.000 0.000 3.347", "Se 1.651 -0.953 -3.191", "Se -1.651 -0.953 -3.191", "Se 0.000 1.906 -3.191", "Mo 0.000 -3.826 1.681", "Mo -3.314 1.913 1.681", "Mo 3.314 1.913 1.681"]}, "lattice_strain": {"method": "r²SCAN+rVV10 in VASP 6.6.1 (our patched build): the doped cell's stress, less the undoped cell's and corrected for the plane waves' cutoff and the forces left on its atoms, over the host's stiffness. This is the strain that would free the cell, to first order, averaged over the dopant's orientations. It includes the free carriers' own effect. The bands below are at the undoped lattice, and the gap's further change is the undoped host's under this strain, in r²SCAN+rVV10.", "known_error": "Against measured lattices, for 17 dopants in Si, Ge, diamond, GaAs, GaSb and two oxides, the median error in the strain over the dopants' density was 0.25 Å³, or 9%, with every sign right, which passed our check. In those oxides, Nb's in SrTiO₃ was 1% too large, and Sn's in In₂O₃ 37% too small. It has no layered host.", "mean_linear_strain_percent": -0.084, "by_axis_percent": {"across c": 0.089, "along c": -0.429}, "linear_strain_over_the_dopants'_density_ang3": -2.6, "gap's_further_change_eV": -0.023}, "bands": {"method": "Each method is a self-consistent run in VASP 6.6.1 (our patched build) on the structure above, with a Gaussian smearing of 0.08 eV and no spin–orbit coupling. Our own script unfolds its orbitals by projecting them on the host's Bloch states. A doped cell's band edge is where most of the weight of the host's edge state has gone, so the dopant's own states may lie in the gap beyond it. Where the dopant splits degenerate states, an edge or valley is the mean of those that fold onto one k-point of the cell. Changes are from the same cell with no dopant, and an edge's own shift is against the mean potential at the cores of the host's atoms beyond the dopant's neighbours. A share on an atom is that of the weight within all the atoms' spheres. Carriers count as free where over half of their orbital (or 35%, if that gives a whole number of them) lies on the host's few states nearest the edge, or nearly all on its nearest dozen, and the edge itself holds some. Two filled orbitals that share one such state evenly count as one. The plane waves reach 330 eV, with the PAW files As_GW, Mo_sv and Se_GW. The undoped host's Fermi surface for that many carriers comes from fine k-meshes of its primitive cell, in the same method, at 0 K, and gives the rigid bands' values. The unfolded band's shift and slope at one pair of k-points then give the values with the dopant, and those with the same carriers in a uniform background in its place. Those points lie away from the array's Bragg planes, on HSE06's surface for the nearest of 0.5, 1, 2 or 3 carriers in the cell. An ordered array also slows an orbital just by mixing in the host's states that it folds nearby, as a random alloy wouldn't. So the slope is divided by that which the same mixture of up to 14 of the nearest would have in the rigid bands. The Fermi level and the edges keep the array's repulsion between those states, except among nearly level ones, whose mean is taken. The optical mass is ne²/ε₀ωp², with ωp unscreened, so a measured plasma edge lies lower by about √ε∞. It has no enhancement by phonons. None of these functionals has the carriers' dynamical screening, which narrows a real doped crystal's gap, and only the hybrid has part of their exchange. The array folds host states near the valence edge onto each other, and the dopant's self-consistent potential mixes them. The scattering potential is the root-mean-square matrix element between those that first become nearly level, about 0.25 eV from the edge and 0.44 Å⁻¹ apart, times the cell's volume. Where a second band is nearly level at the same wavevector, the mean includes the element with it too, which may be zero by symmetry. In the Born approximation the rate of scattering between them goes as its square. It isn't a mobility, and says nothing of scattering between other states. It's left out where the dopant mixes them strongly with further levels.", "known_error": "The masses missed our check against measured plasma energies: for 10 pairs of host and dopant, HSE06's median error was 32%, and the meta-GGAs' 19 to 34%. In HSE06, Mo in In₂O₃ got no mass, and counts as a miss. P in Ge was within 1%, Sn in In₂O₃ about 10% too light, C in GaAs 45% too heavy, and Nb in SrTiO₃ 65% too light. Two labs' masses for Al in ZnO themselves differ by a factor of 1.8. The rise of the absorption edge, or of the Fermi level over the valence edge, missed our check: for 10 donors in oxides and GaN, HSE06's was always above the measured one, by a median of 0.24 eV, or 82%, and the meta-GGAs' by 0.23 to 0.29 eV. It had the right order in 39 of the 41 pairs of one lab's samples that differ by over 0.05 eV. The gap's narrowing by carriers missed our check: for Si in β-Ga₂O₃ and Zn in GaAs, HSE06 gave only about 12% of that inferred from measurements, and the meta-GGAs about 5%. In our tests on F in ZnO and Al in Si, a cutoff of 620 eV with finer grids moved the meta-GGAs' change of gap, Fermi level and mass by at most 1%. For Al in 54 atoms of Si, a finer k-mesh moved HSE06's by 3%, 1% and under 1%. The array's shape matters. For 147 dopants in two shapes of cell, scaled to one concentration, r²SCAN's change of gap differed by a median of 0.012 eV (28% of it), and for one in ten by over 0.04 eV, or more than its own size. Between two shapes of cell, for 120 donors and acceptors in r²SCAN, the dopant's effect on the Fermi level differed by a median of 0.006 eV (2% of its depth), and for one in ten by over 0.04 eV (9%). Its effect on the mass differed by under 4% of the mass for nine in ten. ", "r²SCAN, a meta-GGA": {"k_mesh": "3×3×3, through Γ", "spin": "It was run without spin.", "outcome": "Each dopant gives 1 free hole to the host's valence band, or 3.2×10²⁰ cm⁻³.", "undoped_gap_eV": 0.998, "gap_change_eV": -0.028, "conduction_edge": {"shift_eV": 0.014, "weight_kept_percent": 99, "on_the_dopant_percent": 0.1}, "valence_edge": {"shift_eV": 0.041, "weight_kept_percent": 96, "on_the_dopant_percent": 1.7}, "next_valleys": [{"band": "conduction", "at": "0.25 of the way from K to H", "from_the_edge_when_undoped_eV": 0.179, "change_eV": -0.004}, {"band": "valence", "at": "K", "from_the_edge_when_undoped_eV": 0.323, "change_eV": -0.017}], "free_holes": {"with_the_dopant": {"fermi_level_below_the_valence_edge_eV": 0.157, "fermi_level_below_the_conduction_edge_eV": 1.127, "optical_mass_in_electron_masses": 1.0, "unscreened_plasma_energy_eV": 0.667}, "undoped_in_a_uniform_background": {"gap_change_eV": 0.004, "fermi_level_below_the_valence_edge_eV": 0.179, "optical_mass_in_electron_masses": 0.949, "unscreened_plasma_energy_eV": 0.685}, "undoped_with_rigid_bands": {"fermi_level_below_the_valence_edge_eV": 0.18, "optical_mass_in_electron_masses": 0.946, "optical_mass_by_axis": {"across c": 0.864, "along c": 1.17}, "unscreened_plasma_energy_eV": 0.686, "states_at_the_fermi_level_per_eV_cm3": 2.7e+21}, "rigid_bands'_change_with_spin_orbit_coupling": {"fermi_level's_depth_eV": 0.001, "optical_mass_percent": -1}}, "band_at_the_fermi_surface": {"slope_over_the_undoped_band's": 0.95, "with_only_the_seven_nearest_put_down_to_the_array": 0.92, "with_the_array's_own_slowing": 0.75, "weight_kept_percent": 80, "on_the_dopant_percent": 3.7, "mostly_in_its_shell": "p", "on_the_replaced_atom_when_undoped_percent": 0.3}, "scattering_potential_for_holes_eV_ang3": 130.0}, "TASK, a meta-GGA made for band gaps": {"k_mesh": "3×3×3, through Γ", "spin": "It was run without spin.", "outcome": "Each dopant gives 1 free hole to the host's valence band, or 3.2×10²⁰ cm⁻³.", "undoped_gap_eV": 1.223, "gap_change_eV": -0.033, "conduction_edge": {"shift_eV": 0.013, "weight_kept_percent": 99, "on_the_dopant_percent": 0.1}, "valence_edge": {"shift_eV": 0.046, "weight_kept_percent": 96, "on_the_dopant_percent": 1.7}, "next_valleys": [{"band": "conduction", "at": "0.25 of the way from K to H", "from_the_edge_when_undoped_eV": 0.032, "change_eV": -0.002}, {"band": "valence", "at": "K", "from_the_edge_when_undoped_eV": 0.33, "change_eV": -0.022}], "free_holes": {"with_the_dopant": {"fermi_level_below_the_valence_edge_eV": 0.166, "fermi_level_below_the_conduction_edge_eV": 1.355, "optical_mass_in_electron_masses": 0.941, "unscreened_plasma_energy_eV": 0.688}, "undoped_in_a_uniform_background": {"gap_change_eV": 0.003, "fermi_level_below_the_valence_edge_eV": 0.19, "optical_mass_in_electron_masses": 0.9, "unscreened_plasma_energy_eV": 0.703}, "undoped_with_rigid_bands": {"fermi_level_below_the_valence_edge_eV": 0.19, "optical_mass_in_electron_masses": 0.898, "optical_mass_by_axis": {"across c": 0.827, "along c": 1.08}, "unscreened_plasma_energy_eV": 0.704, "states_at_the_fermi_level_per_eV_cm3": 2.6e+21}}, "band_at_the_fermi_surface": {"slope_over_the_undoped_band's": 0.95, "with_only_the_seven_nearest_put_down_to_the_array": 0.93, "with_the_array's_own_slowing": 0.75, "weight_kept_percent": 80, "on_the_dopant_percent": 3.5, "mostly_in_its_shell": "p", "on_the_replaced_atom_when_undoped_percent": 0.3}, "scattering_potential_for_holes_eV_ang3": 140.0}, "LAK, a meta-GGA made for gaps and bonding": {"k_mesh": "3×3×3, through Γ", "spin": "It was run without spin.", "outcome": "Each dopant gives 1 free hole to the host's valence band, or 3.2×10²⁰ cm⁻³.", "undoped_gap_eV": 1.063, "gap_change_eV": -0.03, "conduction_edge": {"shift_eV": 0.015, "weight_kept_percent": 99, "on_the_dopant_percent": 0.1}, "valence_edge": {"shift_eV": 0.044, "weight_kept_percent": 96, "on_the_dopant_percent": 1.6}, "next_valleys": [{"band": "conduction", "at": "0.25 of the way from K to H", "from_the_edge_when_undoped_eV": 0.172, "change_eV": -0.002}, {"band": "valence", "at": "K", "from_the_edge_when_undoped_eV": 0.315, "change_eV": -0.015}], "free_holes": {"with_the_dopant": {"fermi_level_below_the_valence_edge_eV": 0.16, "fermi_level_below_the_conduction_edge_eV": 1.192, "optical_mass_in_electron_masses": 0.982, "unscreened_plasma_energy_eV": 0.673}, "undoped_in_a_uniform_background": {"gap_change_eV": 0.001, "fermi_level_below_the_valence_edge_eV": 0.182, "optical_mass_in_electron_masses": 0.937, "unscreened_plasma_energy_eV": 0.689}, "undoped_with_rigid_bands": {"fermi_level_below_the_valence_edge_eV": 0.182, "optical_mass_in_electron_masses": 0.936, "optical_mass_by_axis": {"across c": 0.87, "along c": 1.1}, "unscreened_plasma_energy_eV": 0.69, "states_at_the_fermi_level_per_eV_cm3": 2.7e+21}}, "band_at_the_fermi_surface": {"slope_over_the_undoped_band's": 0.95, "with_only_the_seven_nearest_put_down_to_the_array": 0.93, "with_the_array's_own_slowing": 0.76, "weight_kept_percent": 81, "on_the_dopant_percent": 3.4, "mostly_in_its_shell": "p", "on_the_replaced_atom_when_undoped_percent": 0.3}, "scattering_potential_for_holes_eV_ang3": 130.0}, "no_result": {"HSE06": "It wasn't run in this cell."}, "agreement": "The methods agree on the number of free carriers. At the undoped lattice the gap narrows in r²SCAN, TASK and LAK. Against the rigid bands', the optical mass changes by no more than 8% in r²SCAN, TASK and LAK."}, "run_times": ["PBEsol relaxation of a doped cell in VASP, 6 runs (72 atoms): 628 to 2,112 s each on 8 vCPUs (AMD EPYC, Intel Xeon).", "r²SCAN+rVV10 relaxation of a doped cell in VASP, 3 runs (72 to 150 atoms): 1,520 to 3,935 s each on 32 vCPUs (AMD EPYC, Intel Xeon).", "r²SCAN bands of the doped cell in VASP (150 atoms): 5,608 s on 32 vCPUs (AMD EPYC).", "r²SCAN bands of the undoped cell in VASP (150 atoms): 2,495 s on 32 vCPUs (AMD EPYC).", "r²SCAN bands of the undoped cell with carriers in a uniform background in VASP (150 atoms): 2,523 s on 32 vCPUs (Intel Xeon).", "TASK bands of the doped cell in VASP (150 atoms): 2,937 s on 32 vCPUs (Intel Xeon).", "TASK bands of the undoped cell in VASP (150 atoms): 2,337 s on 32 vCPUs (Intel Xeon).", "TASK bands of the undoped cell with carriers in a uniform background in VASP (150 atoms): 1,052 s on 32 vCPUs (AMD EPYC).", "LAK bands of the doped cell in VASP (150 atoms): 3,236 s on 32 vCPUs (AMD EPYC).", "LAK bands of the undoped cell in VASP (150 atoms): 3,964 s on 32 vCPUs (AMD EPYC).", "LAK bands of the undoped cell with carriers in a uniform background in VASP (150 atoms): 2,312 s on 32 vCPUs (Intel Xeon).", "r²SCAN+rVV10 stress of the doped cell in VASP (150 atoms): 4,573 s on 32 vCPUs (AMD EPYC).", "r²SCAN+rVV10 stress of the undoped cell in VASP (150 atoms): 3,152 s on 32 vCPUs (AMD EPYC)."]}